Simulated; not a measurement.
{"formula": "C5H11NNiO7S", "space_group": "P2_1", "property": "Bader charges", "method": {"name": "r²SCAN+rVV10, with Bader's analysis of the density", "program": "our DFT code", "known_error": "In our tests on over 100 crystals, our DFT code's and VASP's mean charges of an element differed by 0.01 e in the median, and by about 0.3 e at most, in perchlorates, where our DFT code's match a calculation with all the electrons."}, "notes": ["Sites are numbered by element in the order of the structure's list, and are given only where an element's atoms differ by 0.05 e or more.", "A Bader charge is not an oxidation state: in a salt it's usually smaller, and in an alloy it also counts how the atoms share the space.", "Our own script averages the atoms' charges, and gives any maximum of the density on a bond between two like atoms of a non-metal or metalloid to those atoms.", "The remaining notes are on the crystal's structure and ground state.", "Without a U, the gap in r²SCAN+rVV10 of a compound with moments on an open d shell can be several times too narrow.", "r²SCAN+rVV10 can choose the wrong magnetic order, or give one to a crystal that really has none."], "caution": "The crystal's structure or ground state is in some doubt; see the notes after the results.", "structure": {"cell": {"a": 5.265, "b": 9.457, "c": 9.558, "beta": 103.23}, "sites": [["N", "2a", 0.1751, -0.0003, 0.2342], ["H", "2a", 0.0313, 0.9744, 0.0122], ["H", "2a", 0.1165, 0.6277, 0.3959], ["H", "2a", 0.2299, 0.3549, 0.229], ["H", "2a", 0.2714, 0.6632, 0.2765], ["H", "2a", 0.3207, 0.1592, 0.753], ["H", "2a", 0.3296, 0.95, 0.207], ["H", "2a", 0.3812, 0.9572, 0.617], ["H", "2a", 0.3848, 0.2403, 0.1259], ["H", "2a", 0.4729, 0.1249, 0.3576], ["H", "2a", 0.4815, 0.0447, 0.852], ["H", "2a", 0.4612, 0.3626, 0.4723], ["Ni", "2a", 0.0307, 0.8822, 0.3794], ["C", "2a", 0.0329, 0.5199, 0.8967], ["C", "2a", 0.1152, 0.173, 0.417], ["C", "2a", 0.2326, 0.2484, 0.1861], ["C", "2a", 0.2667, 0.1358, 0.3031], ["C", "2a", 0.2938, 0.4558, 0.8866], ["O", "2a", 0.0389, 0.5819, 0.5526], ["O", "2a", 0.1592, 0.2921, 0.4771], ["O", "2a", 0.1113, 0.6853, 0.3096], ["O", "2a", 0.3043, 0.3877, 0.7733], ["O", "2a", 0.3638, 0.8862, 0.5401], ["O", "2a", 0.4491, 0.0855, 0.7535], ["O", "2a", 0.4865, 0.4764, 0.9875], ["S", "2a", 0.0874, 0.7105, 0.9255]], "relaxed_in": "r²SCAN+rVV10", "starting_structure": "a measured one from the Crystallography Open Database"}, "values": {"mean_charges_e": {"N": -1.1, "H": 0.42, "Ni": 1.34, "C": 0.78, "O": -1.26, "S": 0.02}, "charges_of_unlike_sites_e": {"H1": 0.1, "H2": 0.63, "H3": 0.07, "H4": 0.64, "H5": 0.62, "H6": 0.47, "H7": 0.64, "H8": 0.09, "H9": 0.1, "H10": 0.65, "H11": 0.64, "C1": 0.23, "C2": 1.71, "C3": -0.1, "C4": 0.33, "C5": 1.74}, "mean_basin_volumes_Å3": {"N": 10.1, "H": 3.4, "Ni": 8.9, "C": 6.4, "O": 16.3, "S": 26.7}}, "ground_state": {"method": "r²SCAN+rVV10", "program": "our DFT code", "energy_above_hull_meV_per_atom": 122, "magnetic_order": "antiferromagnetic"}, "notes_on_the_results": {"notes": ["The remaining notes are on the crystal's structure and ground state.", "Learned potentials relaxed some other structures of this formula and put them higher, and DFT didn't calculate them, so one may still be lower."]}, "run_times": {"this_property": ["Our DFT code, r²SCAN+rVV10 single point with Bader charges (52 atoms, 84 k-points, spin-polarised): 2.1 min on 16 vCPUs (AMD EPYC)."]}}